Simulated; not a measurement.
{"formula": "CaPt6CuB2", "space_group": "P6/mmm", "property": "orbital make-up of the electronic states", "method": {"name": "r²SCAN, with Löwdin's projections of the states", "program": "our DFT code", "known_error": "In our tests on 61 crystals, our DFT code and VASP agreed within 0.05 eV on a centre and 1 point on a share nine times in ten, but another choice of orbitals often changes a share by 10 to 60% of itself, and typically moves a centre by 0.1 eV, or by 0.3 for an early metal's d and 0.7 for a metal's p."}, "notes": ["Our DFT code projects the states on free atoms' orbitals, made orthogonal by Löwdin's method, and our own script averages over energy, so counts and shares are approximate.", "A shell's centre is the mean energy of the middle 80% of its filled states, over all its element's atoms, and its marks are the means around their 10% and 90% points. Its count includes its share of the bonds, so a formally empty shell has one too.", "Energies are from the Fermi level, and states are counted down to −12 eV, or −17 for B 2p. A shell may have gaps between its marks, so its centre is a mean and needn't be a level. Weight in a distant band can pull a mark far out, and the centre too.", "Densities of states are of both spins, and are converged to about 5%, except beside narrow peaks and in dips. Those at the Fermi level are averaged over about 0.1 eV, so beside a steep edge they take in its tail.", "The rest of the states lies in shells that aren't named, such as most elements' outer s, or in no orbital, as between the atoms. Most metals' empty p shells aren't projected on, so their neighbours' counts and shares take in part of that weight.", "The empty d shell of Ca is projected on for the shares, and not for the counts.", "The d shell of Ca is wide enough to take in part of the neighbours' states, so its weight at the Fermi level can be too high.", "These states are calculated without spin–orbit coupling, which would split Pt 5d."], "structure": {"cell": {"a": 5.501, "c": 5.571}, "sites": [["Ca", "1a", 0, 0, 0], ["Pt", "6i", 0.5, 0, 0.2615], ["Cu", "1b", 0, 0, 0.5], ["B", "2c", "1/3", "2/3", 0]], "relaxed_in": "r²SCAN", "starting_structure": "a calculated one, made by putting other elements into a structure from the Materials Project or the Crystallography Open Database and relaxing it with the learned potential PET-OMat"}, "values": {"filled_shells": {"Pt 5d": {"electrons_per_atom": 8.9, "centre_eV": -3.71, "lower_mark_eV": -6.4, "upper_mark_eV": -1.4}, "Cu 3d": {"electrons_per_atom": 9.9, "centre_eV": -2.01, "lower_mark_eV": -3.2, "upper_mark_eV": -1.3}, "B 2p": {"electrons_per_atom": 2.5, "centre_eV": -5.66, "lower_mark_eV": -7.8, "upper_mark_eV": -1.6}}, "states_at_the_fermi_level_per_eV_per_atom": 0.3, "mean_states_per_eV_per_atom_in_ranges_from_the_fermi_level": {"−1.5 to 0 eV": 0.67, "−0.3 to 0 eV": 0.34, "0 to 0.3 eV": 0.29, "0 to 1.5 eV": 0.25}, "shares_at_the_fermi_level_percent": {"Pt 5d": 57, "B 2p": 11, "Ca 3d": 5, "Cu 3d": 3, "the rest": 24}, "states_at_the_fermi_level_per_eV_per_atom_of_its_element": {"Ca 3d": 0.15, "Pt 5d": 0.28, "Cu 3d": 0.096, "B 2p": 0.16}}, "ground_state": {"method": "r²SCAN", "program": "our DFT code", "energy_above_hull_meV_per_atom": 48, "magnetic_order": "none"}, "notes_on_the_results": {"notes": ["Within 1.5 eV of the Fermi level the density of states, per eV and atom and averaged over about 0.1 eV, is highest (2.06) at −1.45 eV. Within 1.5 eV of the Fermi level it is lowest (0.15) at +0.60 eV."]}, "run_times": {"this_property": ["Our DFT code, r²SCAN single point with density of states, 2 runs (10 atoms, 448 k-points, 2,352-point k-mesh for the density of states): 15 s each on 16 vCPUs (AMD EPYC).", "Of these, the runs added for the analysis of the shells (methods run: r²SCAN) used 4.0 vCPU-minutes.", "Of these, the runs added for the analysis of the Fermi level (methods run: r²SCAN) used 4.0 vCPU-minutes.", "A calculation may also rest on runs that weren't added for it."]}}